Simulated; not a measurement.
{"property": "migration barrier of a dopant or an impurity", "host": "TiSi2", "host_structure": "C54", "guest": "B", "defect": "interstitial B", "definition": "The highest point of the lowest path that was found on which the guest can travel without end in at least one direction, counted from the defect's lowest form (a form is a relaxed local minimum). As for diffusion in equilibrium, the path needn't pass through that form, though a guest that starts there has to get out of it first. The guest may take a host atom's site while that atom stays beside it (within 3.3 Å for the lowest form, unless the path has a lower one, and about 4.7 Å on the way). It leaves out the energy to form the defect, and any trapping at others.", "method": "Plane-wave PAW DFT in our DFT code, on the host's r²SCAN lattice, with the supercell fixed and all atoms free. Forms were relaxed from many starts and joined by climbing-image elastic bands, in r²SCAN at 420 eV, in 96 sites with 2×2×2 k-points. In all it took 27 relaxations and 16 bands in r²SCAN. r²SCAN's barrier is from single points on the deciding structures, at 520 eV with 4×4×4 k-points. It has no spin polarisation. There is no zero-point, thermal, spin–orbit or added dispersion term.", "known_errors": "r²SCAN missed 13 measured barriers of H, C, N and O in elemental metals by 0.18 eV on average (at worst 0.60 too high). No compound was checked. The search can miss a lower form or path. A second one, with other random starts and twice the effort, moved 3 of 97 barriers by over 0.1 eV. VASP, on the same structures, came within 0.02 eV of 18 r²SCAN barriers of closed-shell defects in hosts with a gap, on average, and 0.11 at worst.", "migration_barrier_eV": {"r2SCAN": 1.71}, "r2SCAN_barrier_is_for_travel": "along [1 1 0]", "directions": {"about": "These are r²SCAN's as relaxed, and those by extent count from form A. Directions and planes are in the conventional cell, and stand for their equivalents, which together may span more dimensions than one path does. All but the lowest had a lighter search, and so are upper bounds.", "r2SCAN_barriers_by_extent_of_travel_eV": {"along [1 1 0]": 1.71, "in all three dimensions": 2.0}}, "path": {"about": "Structures and energies here are r²SCAN's as relaxed, before the final single points, and energies count from form A. A letter stands for all of a form's copies by symmetry, and a hop may be taken either way. Up to five of the lowest forms are listed, with those on the path. Other atoms than those named may lie well off their sites.", "forms": {"A": {"r2SCAN_energy_eV": 0.0, "is": "B between the sites. Nearest to the guest are 4 Si at 2.00 to 2.04 Å and 2 Ti at 2.48 Å."}, "B": {"r2SCAN_energy_eV": 2.54, "is": "B between the sites. Nearest to the guest are 2 Ti at 1.96 Å and 4 Si at 2.09 to 2.13 Å."}, "C": {"r2SCAN_energy_eV": 4.43, "is": "B between the sites, with a displaced Ti atom 2.3 Å from it. Nearest to the guest are 4 Si at 1.99 to 2.10 Å and 1 Ti at 2.30 Å."}}, "hops": [{"hop": 1, "between": ["A", "A"], "largest_moves": "B by 2.4 Å", "r2SCAN_energies_along_it_eV": [0.0, 0.11, 0.62, 0.94, 1.46, 1.71, 1.16, 0.99, 0.18, 0.0], "is_the_highest": true}], "a_sequence_of_hops_that_repeats": [1], "at_the_highest_saddle": "Nearest to the guest are 2 Si at 1.93 to 2.03 Å, 1 Ti at 2.21 Å and 1 Si at 2.31 Å."}, "r2SCAN_as_relaxed_by_sites_in_the_supercell_eV": {"96": 1.71}, "structures": {"about": "The cells are the host's r²SCAN ones. The atoms are those within 4.5 Å of the guest, in Å from it, as r²SCAN relaxed them. The saddle needn't lie beside the lowest form.", "space_group": "Fddd (70)", "conventional_cell_ang": [[4.78, 0.0, 0.0], [0.0, 8.231, 0.0], [0.0, 0.0, 8.519]], "supercell_ang": [[0.0, 8.231, -8.519], [0.0, -8.231, -8.519], [-9.56, 8.231, 0.0]], "lowest_form": ["B 0.00 0.00 0.00", "Si 1.42 0.87 1.10", "Si -1.42 -0.87 1.10", "Si -0.09 1.51 -1.37", "Si 0.09 -1.51 -1.37", "Ti 1.16 -2.00 0.91", "Ti -1.17 2.00 0.91", "Ti 2.33 0.00 -1.18", "Ti -2.33 0.00 -1.18", "Ti 0.00 0.00 3.04", "Si 1.21 -0.69 -3.38", "Si -1.21 0.69 -3.38", "Si 1.20 3.42 0.91", "Si -1.20 -3.42 0.91", "Si 3.60 -0.72 0.93", "Si -3.60 0.71 0.93", "Si 2.39 2.79 -1.22", "Si -2.40 -2.79 -1.22", "Si 2.40 -2.79 -1.20", "Si -2.41 2.79 -1.20", "Si 2.39 -1.34 3.04", "Si -2.40 1.34 3.04", "Si 0.00 -2.77 3.05", "Si 0.00 2.77 3.05", "Ti 1.21 2.07 -3.37", "Ti -1.21 -2.07 -3.37", "Si 2.49 1.38 3.16", "Si -2.49 -1.38 3.16", "Ti 3.60 2.08 0.93", "Ti -3.60 -2.08 0.93", "Ti 0.00 4.13 -1.21", "Ti 0.00 -4.13 -1.21"], "highest_saddle": ["B 0.00 0.00 0.00", "Si 1.36 -0.96 0.99", "Si -0.81 0.23 -1.84", "Ti -1.96 0.97 0.33", "Si 0.43 2.24 0.35", "Ti 1.58 -1.06 -1.70", "Si -1.95 -1.81 0.31", "Ti -0.73 -1.05 2.41", "Si 1.64 1.72 -1.81", "Ti 2.84 0.98 0.33", "Si -0.77 1.72 2.49", "Si -0.77 -2.47 -1.80", "Ti 0.44 -3.22 0.32", "Si 1.81 0.52 2.68", "Ti -0.75 3.02 -1.81", "Si 3.13 -2.00 0.13", "Ti -3.16 -1.11 -1.82", "Si -3.14 1.67 -1.81", "Si -3.14 0.25 2.46", "Si 1.53 -2.65 2.60", "Ti 0.44 0.97 -3.93", "Si -1.93 3.73 0.33", "Ti 1.64 3.06 2.45", "Si 0.44 -1.80 -3.90", "Si -4.34 -0.39 0.33", "Si 4.03 0.25 -1.80", "Si -1.98 -0.39 -3.95"]}, "warnings_in_any_run_including_those_set_aside": {"cutoff_below_recommended": "The cutoff of 420 eV is below the recommended 500 eV."}, "run_times": ["a stretch of the search, which is many r²SCAN relaxations and elastic bands, in our DFT code, 3 runs (97 atoms): 1,101 to 6,512 s each on 16 vCPUs (AMD EPYC).", "r²SCAN single point, at the higher cutoff and on the finer mesh, in our DFT code, 2 runs (97 atoms): 144 to 153 s each on 16 vCPUs (AMD EPYC)."]}